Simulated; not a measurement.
{"material": "amorphous Ga₀.₉B₀.₁O₁.₅ on 4H-SiC", "family": "amorphous insulators on GaN and silicon carbide", "design": {"channel": "4H-SiC", "host": "Ga", "guest": "B", "share": 0.1, "nitrogen": 0}, "what": "one periodic stack of amorphous Ga₀.₉B₀.₁O₁.₅ and 4H-SiC(0001), with two interfaces", "formula": "Ga43B5C120H24O84Si120", "method": "Quenched from the melt with the learned potential PET-MAD, and partly relaxed in r²SCAN with the channel's inner planes held. The barriers use this stack's line-up, HSE06 edges for the channel, and dielectric-dependent PBE0 edges for the vibrating glass. The channel is two mirrored halves, whose backs are capped with hydrogen and face each other across a gap.", "check_against_measurements": {"summary": "Barriers for holes were compared with 18 photoemission values from three groups, mostly of simple oxides on GaN. A change of insulator within one group's values was 0.63 eV off, against 1.03 eV for predicting no change, but among the metal oxides alone it was hardly better than predicting no change. Barriers for electrons failed the same check (1.6 eV off, no better than no change), and oxynitrides, the interface's own dipole and the other properties are unchecked.", "properties": {"barrier for holes": {"bar": "missed, with an error in a change of 0.63 eV, where 0.5 was allowed and predicting no change gives 1.03", "least_change_taken_as_resolved": "0.65 eV"}}, "failed": {"barrier for electrons": "an error in a change of 1.63 eV, against a bar of 0.50 and 1.60 for predicting no change"}}, "known_limit": "Against 12 measured cases on GaN and SiC, ten of this method's conduction edges were within about 0.8 eV, as often high as low. MgO's was about 3 eV too low, and that of an oxide of Al and Ti 1.5 eV too high. So a change in the barrier for electrons between insulators was no better than predicting none.", "caveats": ["By our own rule, a cell is partly crystallised if its cations' strongest Bragg peak is over half a perfect crystal's. Glassy ones have 0.15 to 0.4 of it, and some lie between.", "The hybrid's gaps of these glasses can miss those of real films by about 2 eV either way. Silica's is 9.9 eV against a measured 8.9 (Afanas'ev and Stesmans, 2000), and MgO's barriers on GaN are 2.3 eV for holes and 0.1 for electrons, against a measured 1.2 and 2.8 (Supardan and colleagues, 2019)."], "quench_ps": 13.8, "partly_crystallised": false, "strongest_bragg_peak_of_the_cations": 0.176, "barriers_ev": {"electrons": -0.889, "holes": 2.879}, "r2scan_gap_at_one_k_point_ev": 1.777, "largest_force_left_ev_angstrom": 0.05, "structure_from_learned_potential": {"lattice_angstrom": [[9.228, 5.328, 0.0], [-9.228, 5.328, 0.0], [0.0, 0.0, 46.345]], "sites_fractional": [["Si", 0.003, 0.5012, 0.5918], ["Si", 0.1685, 0.8389, 0.5906], ["Si", 0.9961, 0.9969, 0.5907], ["Si", 0.1686, 0.3359, 0.5925], ["Si", 0.336, 0.6706, 0.5918], ["Si", 0.3396, 0.1704, 0.5897], ["Si", 0.5011, 0.5012, 0.5921], ["Si", 0.6656, 0.8358, 0.5918], ["Si", 0.4987, 0.0001, 0.5911], ["Si", 0.6715, 0.338, 0.5916], ["Si", 0.8382, 0.6677, 0.5918], ["Si", 0.8341, 0.1682, 0.592], ["C", 0.1684, 0.6692, 0.5785], ["C", 0.335, 0.002, 0.5766], ["C", 0.1673, 0.1674, 0.579], ["C", 0.3349, 0.5028, 0.5783], ["C", 0.5002, 0.8344, 0.5777], ["C", 0.5052, 0.3379, 0.5772], ["C", 0.6696, 0.6692, 0.5791], ["C", 0.8322, 0.0015, 0.5776], ["C", 0.6672, 0.1688, 0.5786], ["C", 0.8372, 0.5014, 0.5779], ["C", 0.0005, 0.8337, 0.577], ["C", 0.0014, 0.3345, 0.5782], ["Si", 0.1668, 0.6668, 0.5373], ["Si", 0.3336, 0.0002, 0.5366], ["Si", 0.1665, 0.1669, 0.5375], ["Si", 0.3335, 0.5006, 0.5374], ["Si", 0.4998, 0.8331, 0.537], ["Si", 0.5013, 0.3344, 0.5369], ["Si", 0.6672, 0.6672, 0.5377], ["Si", 0.8329, 0.0002, 0.5371], ["Si", 0.6667, 0.1671, 0.5374], ["Si", 0.834, 0.5001, 0.5371], ["Si", 0.9998, 0.8331, 0.5368], ["Si", 0.0002, 0.3335, 0.5374], ["C", 0.1667, 0.5, 0.5235], ["C", 0.3333, 0.8333, 0.5235], ["C", 0.1667, 1.0, 0.5235], ["C", 0.3333, 0.3333, 0.5235], ["C", 0.5, 0.6667, 0.5235], ["C", 0.5, 0.1667, 0.5235], ["C", 0.6667, 0.5, 0.5235], ["C", 0.8333, 0.8333, 0.5235], ["C", 0.6667, 1.0, 0.5235], ["C", 0.8333, 0.3333, 0.5235], ["C", 0.0, 0.6667, 0.5235], ["C", 0.0, 0.1667, 0.5235], ["Si", 0.1667, 0.5, 0.4827], ["Si", 0.3333, 0.8333, 0.4827], ["Si", 0.1667, 1.0, 0.4827], ["Si", 0.3333, 0.3333, 0.4827], ["Si", 0.5, 0.6667, 0.4827], ["Si", 0.5, 0.1667, 0.4827], ["Si", 0.6667, 0.5, 0.4827], ["Si", 0.8333, 0.8333, 0.4827], ["Si", 0.6667, 1.0, 0.4827], ["Si", 0.8333, 0.3333, 0.4827], ["Si", 0.0, 0.6667, 0.4827], ["Si", 0.0, 0.1667, 0.4827], ["C", 0.1667, 0.6667, 0.469], ["C", 0.3333, 0.0, 0.469], ["C", 0.1667, 0.1667, 0.469], ["C", 0.3333, 0.5, 0.469], ["C", 0.5, 0.8333, 0.469], ["C", 0.5, 0.3333, 0.469], ["C", 0.6667, 0.6667, 0.469], ["C", 0.8333, 0.0, 0.469], ["C", 0.6667, 0.1667, 0.469], ["C", 0.8333, 0.5, 0.469], ["C", 0.0, 0.8333, 0.469], ["C", 0.0, 0.3333, 0.469], ["Si", 0.1667, 0.6667, 0.4283], ["Si", 0.3333, 0.0, 0.4283], ["Si", 0.1667, 0.1667, 0.4283], ["Si", 0.3333, 0.5, 0.4283], ["Si", 0.5, 0.8333, 0.4283], ["Si", 0.5, 0.3333, 0.4283], ["Si", 0.6667, 0.6667, 0.4283], ["Si", 0.8333, 0.0, 0.4283], ["Si", 0.6667, 0.1667, 0.4283], ["Si", 0.8333, 0.5, 0.4283], ["Si", 0.0, 0.8333, 0.4283], ["Si", 0.0, 0.3333, 0.4283], ["C", 1.0, 0.5, 0.4149], ["C", 0.1667, 0.8333, 0.4149], ["C", 0.0, 0.0, 0.4149], ["C", 0.1667, 0.3333, 0.4149], ["C", 0.3333, 0.6667, 0.4149], ["C", 0.3333, 0.1667, 0.4149], ["C", 0.5, 0.5, 0.4149], ["C", 0.6667, 0.8333, 0.4149], ["C", 0.5, 1.0, 0.4149], ["C", 0.6667, 0.3333, 0.4149], ["C", 0.8333, 0.6667, 0.4149], ["C", 0.8333, 0.1667, 0.4149], ["Si", 1.0, 0.5, 0.374], ["Si", 0.1667, 0.8333, 0.374], ["Si", 0.0, 0.0, 0.374], ["Si", 0.1667, 0.3333, 0.374], ["Si", 0.3333, 0.6667, 0.374], ["Si", 0.3333, 0.1667, 0.374], ["Si", 0.5, 0.5, 0.374], ["Si", 0.6667, 0.8333, 0.374], ["Si", 0.5, 1.0, 0.374], ["Si", 0.6667, 0.3333, 0.374], ["Si", 0.8333, 0.6667, 0.374], ["Si", 0.8333, 0.1667, 0.374], ["C", 0.1667, 0.6667, 0.3604], ["C", 0.3333, 0.0, 0.3604], ["C", 0.1667, 0.1667, 0.3604], ["C", 0.3333, 0.5, 0.3604], ["C", 0.5, 0.8333, 0.3604], ["C", 0.5, 0.3333, 0.3604], ["C", 0.6667, 0.6667, 0.3604], ["C", 0.8333, 0.0, 0.3604], ["C", 0.6667, 0.1667, 0.3604], ["C", 0.8333, 0.5, 0.3604], ["C", 0.0, 0.8333, 0.3604], ["C", 0.0, 0.3333, 0.3604], ["H", 0.1667, 0.6667, 0.3373], ["H", 0.3333, 0.0, 0.3373], ["H", 0.1667, 0.1667, 0.3373], ["H", 0.3333, 0.5, 0.3373], ["H", 0.5, 0.8333, 0.3373], ["H", 0.5, 0.3333, 0.3373], ["H", 0.6667, 0.6667, 0.3373], ["H", 0.8333, 0.0, 0.3373], ["H", 0.6667, 0.1667, 0.3373], ["H", 0.8333, 0.5, 0.3373], ["H", 0.0, 0.8333, 0.3373], ["H", 0.0, 0.3333, 0.3373], ["Si", 0.0011, 0.4993, 0.0005], ["Si", 0.167, 0.8351, 0.0012], ["Si", 0.9935, 0.9981, 0.9977], ["Si", 0.1636, 0.335, 0.998], ["Si", 0.3347, 0.6689, 0.0001], ["Si", 0.3282, 0.1676, 0.0002], ["Si", 0.4995, 0.5013, 0.9999], ["Si", 0.6696, 0.8376, 0.0006], ["Si", 0.4984, 0.0025, 0.0006], ["Si", 0.6635, 0.3351, 0.9994], ["Si", 0.8358, 0.6692, 0.0006], ["Si", 0.834, 0.1711, 0.9984], ["C", 0.1674, 0.6671, 0.0139], ["C", 0.3323, 0.0021, 0.0142], ["C", 0.1611, 0.1665, 0.0122], ["C", 0.3327, 0.5007, 0.0127], ["C", 0.5007, 0.8359, 0.0136], ["C", 0.4983, 0.3349, 0.0136], ["C", 0.6676, 0.6681, 0.0136], ["C", 0.8327, 0.0039, 0.0133], ["C", 0.6661, 0.1697, 0.0126], ["C", 0.8325, 0.5, 0.013], ["C", 0.9998, 0.8355, 0.0136], ["C", 0.9995, 0.3342, 0.0137], ["Si", 0.1669, 0.6664, 0.0544], ["Si", 0.3331, 0.0005, 0.0545], ["Si", 0.165, 0.1664, 0.0534], ["Si", 0.3329, 0.4997, 0.0539], ["Si", 0.5002, 0.8339, 0.0543], ["Si", 0.4998, 0.3337, 0.0542], ["Si", 0.6669, 0.6669, 0.0543], ["Si", 0.8337, 0.0012, 0.0539], ["Si", 0.6669, 0.1674, 0.0539], ["Si", 0.8329, 0.4996, 0.0541], ["Si", 0.9999, 0.8342, 0.0542], ["Si", 0.0, 0.3331, 0.0541], ["C", 0.1667, 0.5, 0.0678], ["C", 0.3333, 0.8333, 0.0678], ["C", 0.1667, 1.0, 0.0678], ["C", 0.3333, 0.3333, 0.0678], ["C", 0.5, 0.6667, 0.0678], ["C", 0.5, 0.1667, 0.0678], ["C", 0.6667, 0.5, 0.0678], ["C", 0.8333, 0.8333, 0.0678], ["C", 0.6667, 1.0, 0.0678], ["C", 0.8333, 0.3333, 0.0678], ["C", 0.0, 0.6667, 0.0678], ["C", 0.0, 0.1667, 0.0678], ["Si", 0.1667, 0.5, 0.1087], ["Si", 0.3333, 0.8333, 0.1087], ["Si", 0.1667, 1.0, 0.1087], ["Si", 0.3333, 0.3333, 0.1087], ["Si", 0.5, 0.6667, 0.1087], ["Si", 0.5, 0.1667, 0.1087], ["Si", 0.6667, 0.5, 0.1087], ["Si", 0.8333, 0.8333, 0.1087], ["Si", 0.6667, 1.0, 0.1087], ["Si", 0.8333, 0.3333, 0.1087], ["Si", 0.0, 0.6667, 0.1087], ["Si", 0.0, 0.1667, 0.1087], ["C", 0.1667, 0.6667, 0.1223], ["C", 0.3333, 0.0, 0.1223], ["C", 0.1667, 0.1667, 0.1223], ["C", 0.3333, 0.5, 0.1223], ["C", 0.5, 0.8333, 0.1223], ["C", 0.5, 0.3333, 0.1223], ["C", 0.6667, 0.6667, 0.1223], ["C", 0.8333, 0.0, 0.1223], ["C", 0.6667, 0.1667, 0.1223], ["C", 0.8333, 0.5, 0.1223], ["C", 0.0, 0.8333, 0.1223], ["C", 0.0, 0.3333, 0.1223], ["Si", 0.1667, 0.6667, 0.163], ["Si", 0.3333, 0.0, 0.163], ["Si", 0.1667, 0.1667, 0.163], ["Si", 0.3333, 0.5, 0.163], ["Si", 0.5, 0.8333, 0.163], ["Si", 0.5, 0.3333, 0.163], ["Si", 0.6667, 0.6667, 0.163], ["Si", 0.8333, 0.0, 0.163], ["Si", 0.6667, 0.1667, 0.163], ["Si", 0.8333, 0.5, 0.163], ["Si", 0.0, 0.8333, 0.163], ["Si", 0.0, 0.3333, 0.163], ["C", 1.0, 0.5, 0.1765], ["C", 0.1667, 0.8333, 0.1765], ["C", 0.0, 0.0, 0.1765], ["C", 0.1667, 0.3333, 0.1765], ["C", 0.3333, 0.6667, 0.1765], ["C", 0.3333, 0.1667, 0.1765], ["C", 0.5, 0.5, 0.1765], ["C", 0.6667, 0.8333, 0.1765], ["C", 0.5, 1.0, 0.1765], ["C", 0.6667, 0.3333, 0.1765], ["C", 0.8333, 0.6667, 0.1765], ["C", 0.8333, 0.1667, 0.1765], ["Si", 1.0, 0.5, 0.2173], ["Si", 0.1667, 0.8333, 0.2173], ["Si", 0.0, 0.0, 0.2173], ["Si", 0.1667, 0.3333, 0.2173], ["Si", 0.3333, 0.6667, 0.2173], ["Si", 0.3333, 0.1667, 0.2173], ["Si", 0.5, 0.5, 0.2173], ["Si", 0.6667, 0.8333, 0.2173], ["Si", 0.5, 1.0, 0.2173], ["Si", 0.6667, 0.3333, 0.2173], ["Si", 0.8333, 0.6667, 0.2173], ["Si", 0.8333, 0.1667, 0.2173], ["C", 0.1667, 0.6667, 0.2309], ["C", 0.3333, 0.0, 0.2309], ["C", 0.1667, 0.1667, 0.2309], ["C", 0.3333, 0.5, 0.2309], ["C", 0.5, 0.8333, 0.2309], ["C", 0.5, 0.3333, 0.2309], ["C", 0.6667, 0.6667, 0.2309], ["C", 0.8333, 0.0, 0.2309], ["C", 0.6667, 0.1667, 0.2309], ["C", 0.8333, 0.5, 0.2309], ["C", 0.0, 0.8333, 0.2309], ["C", 0.0, 0.3333, 0.2309], ["H", 0.1667, 0.6667, 0.254], ["H", 0.3333, 0.0, 0.254], ["H", 0.1667, 0.1667, 0.254], ["H", 0.3333, 0.5, 0.254], ["H", 0.5, 0.8333, 0.254], ["H", 0.5, 0.3333, 0.254], ["H", 0.6667, 0.6667, 0.254], ["H", 0.8333, 0.0, 0.254], ["H", 0.6667, 0.1667, 0.254], ["H", 0.8333, 0.5, 0.254], ["H", 0.0, 0.8333, 0.254], ["H", 0.0, 0.3333, 0.254], ["O", 0.7296, 0.6252, 0.7202], ["Ga", 0.0185, 0.0621, 0.8988], ["Ga", 0.5268, 0.362, 0.6469], ["O", 0.978, 0.0557, 0.7789], ["O", 0.0081, 0.2211, 0.9067], ["O", 0.4953, 0.7603, 0.6873], ["O", 0.3483, 0.1292, 0.7197], ["Ga", 0.9023, 0.3679, 0.722], ["O", 0.1262, 0.3606, 0.7987], ["O", 0.5262, 0.3261, 0.9144], ["O", 0.5016, 0.8156, 0.86], ["O", 0.4684, 0.2453, 0.8605], ["O", 0.3798, 0.0177, 0.9181], ["O", 0.0013, 0.6742, 0.6728], ["O", 0.3425, 0.5262, 0.747], ["O", 0.865, 0.3767, 0.6802], ["Ga", 0.1255, 0.6544, 0.6968], ["Ga", 0.8855, 0.2508, 0.8805], ["O", 0.4398, 0.5982, 0.8097], ["B", 0.3948, 0.258, 0.7008], ["O", 0.8406, 0.1862, 0.9635], ["Ga", 0.3869, 0.3297, 0.8855], ["Ga", 0.3479, 0.8441, 0.8486], ["O", 0.832, 0.1585, 0.627], ["O", 0.5164, 0.3901, 0.7167], ["O", 0.9176, 0.2252, 0.8436], ["O", 0.4804, 0.9872, 0.6261], ["B", 0.6482, 0.5098, 0.7033], ["O", 0.2072, 0.151, 0.8805], ["Ga", 0.8266, 0.2039, 0.6663], ["O", 0.21, 0.9378, 0.7691], ["O", 0.0271, 0.9974, 0.7213], ["O", 0.68, 0.014, 0.6714], ["O", 0.2316, 0.6438, 0.8425], ["Ga", 0.6361, 0.6555, 0.8002], ["Ga", 0.2781, 0.5416, 0.7821], ["O", 0.7602, 0.9188, 0.7298], ["O", 0.3672, 0.1804, 0.6244], ["Ga", 0.8386, 0.8187, 0.7122], ["O", 0.8596, 0.6644, 0.627], ["O", 0.9592, 0.1394, 0.6725], ["O", 0.4403, 0.2257, 0.675], ["Ga", 0.625, 0.9181, 0.8925], ["O", 0.0185, 0.7339, 0.8332], ["O", 0.1708, 0.7307, 0.9182], ["O", 0.4887, 0.0068, 0.9651], ["Ga", 0.8211, 0.9667, 0.6499], ["O", 0.1705, 0.8599, 0.6256], ["O", 0.5097, 0.1958, 0.772], ["Ga", 0.6144, 0.9203, 0.7087], ["O", 0.4978, 0.491, 0.6269], ["O", 0.6656, 0.6665, 0.9231], ["O", 0.1565, 0.3439, 0.9631], ["O", 0.2745, 0.2407, 0.762], ["Ga", 0.3559, 0.0581, 0.793], ["O", 0.6846, 0.357, 0.6278], ["B", 0.907, 0.7546, 0.8253], ["O", 0.9698, 0.9696, 0.6255], ["O", 0.8037, 0.9414, 0.9029], ["Ga", 0.2217, 0.4222, 0.7176], ["O", 0.1686, 0.8241, 0.966], ["Ga", 0.3518, 0.8393, 0.9408], ["Ga", 0.0159, 0.6576, 0.9451], ["Ga", 0.3721, 0.9707, 0.7113], ["O", 0.6194, 0.4979, 0.7786], ["O", 0.3911, 0.4931, 0.8762], ["O", 0.5161, 0.9827, 0.7346], ["Ga", 0.6537, 0.1675, 0.7533], ["Ga", 0.1807, 0.5044, 0.6451], ["O", 0.352, 0.6822, 0.9644], ["Ga", 0.0046, 0.8305, 0.6506], ["O", 0.2408, 0.9116, 0.8677], ["O", 0.009, 0.4999, 0.628], ["O", 0.8502, 0.554, 0.9192], ["O", 0.7443, 0.8413, 0.7863], ["Ga", 0.666, 0.5053, 0.9396], ["O", 0.9485, 0.8981, 0.8174], ["Ga", 0.8051, 0.5092, 0.775], ["Ga", 0.4919, 0.8512, 0.6532], ["Ga", 0.9982, 0.3165, 0.9421], ["O", 0.673, 0.8332, 0.9652], ["O", 0.0482, 0.5517, 0.7307], ["O", 0.6749, 0.491, 0.6752], ["Ga", 0.914, 0.2838, 0.8072], ["O", 0.6773, 0.117, 0.8883], ["O", 0.4863, 0.8054, 0.9194], ["Ga", 0.8293, 0.8457, 0.9373], ["O", 0.7716, 0.1657, 0.7216], ["B", 0.8625, 0.4577, 0.9019], ["O", 0.1885, 0.5238, 0.6847], ["O", 0.4078, 0.9989, 0.8246], ["B", 0.883, 0.9245, 0.7947], ["O", 0.8555, 0.841, 0.6731], ["O", 0.1985, 0.6635, 0.7854], ["O", 0.845, 0.6671, 0.9646], ["Ga", 0.115, 0.7255, 0.7566], ["O", 0.9056, 0.4532, 0.8039], ["O", 0.9696, 0.979, 0.9631], ["Ga", 0.3239, 0.0234, 0.6486], ["O", 0.3348, 0.6745, 0.6282], ["O", 0.3692, 0.9182, 0.6741], ["O", 0.9411, 0.6945, 0.7696], ["Ga", 0.2896, 0.0846, 0.8506], ["Ga", 0.1563, 0.2067, 0.7945], ["O", 0.1572, 0.9983, 0.6689], ["O", 0.7576, 0.3734, 0.7462], ["Ga", 0.4804, 0.3473, 0.7572], ["Ga", 0.1841, 0.0549, 0.744], ["O", 0.5074, 0.5119, 0.9641], ["Ga", 0.5182, 0.6825, 0.9441], ["O", 0.2596, 0.142, 0.8152], ["O", 0.2692, 0.2873, 0.6984], ["O", 0.0165, 0.899, 0.9119], ["Ga", 0.5993, 0.239, 0.8846], ["O", 0.7651, 0.6485, 0.8256], ["O", 0.1713, 0.3481, 0.6276], ["O", 0.0373, 0.2906, 0.7312], ["O", 0.1993, 0.8135, 0.7212], ["O", 0.6465, 0.3363, 0.9631], ["Ga", 0.8867, 0.1072, 0.7458], ["Ga", 0.1017, 0.1145, 0.6862], ["Ga", 0.187, 0.9035, 0.9054], ["Ga", 0.0736, 0.6152, 0.818], ["O", 0.7819, 0.3951, 0.8776], ["O", 0.0042, 0.4988, 0.9648], ["O", 0.6543, 0.8449, 0.6272], ["O", 0.9539, 0.4069, 0.909], ["Ga", 0.4696, 0.1667, 0.9453], ["Ga", 0.8507, 0.5118, 0.6536], ["O", 0.3271, 0.1698, 0.9654], ["Ga", 0.3935, 0.6124, 0.8489], ["O", 0.7979, 0.1622, 0.7777]]}, "structure_after_r2scan": {"lattice_angstrom": [[9.228, 5.328, 0.0], [-9.228, 5.328, 0.0], [0.0, 0.0, 46.345]], "sites_fractional": [["Si", 0.0024, 0.4987, 0.5916], ["Si", 0.168, 0.8364, 0.5904], ["Si", 0.9959, 0.9945, 0.5908], ["Si", 0.1682, 0.3336, 0.5923], ["Si", 0.3356, 0.6684, 0.5916], ["Si", 0.3386, 0.1679, 0.5897], ["Si", 0.5004, 0.4986, 0.5922], ["Si", 0.6652, 0.8334, 0.5916], ["Si", 0.4985, 0.9982, 0.591], ["Si", 0.6709, 0.3354, 0.5914], ["Si", 0.8376, 0.6653, 0.5916], ["Si", 0.8345, 0.1661, 0.5914], ["C", 0.1679, 0.6672, 0.5785], ["C", 0.3346, 0.0001, 0.5767], ["C", 0.1668, 0.1652, 0.5791], ["C", 0.3348, 0.501, 0.5784], ["C", 0.5, 0.8327, 0.5777], ["C", 0.5042, 0.3355, 0.5773], ["C", 0.669, 0.6669, 0.5793], ["C", 0.8323, 0.9993, 0.5776], ["C", 0.667, 0.1667, 0.5786], ["C", 0.8366, 0.4993, 0.5779], ["C", 0.0002, 0.8317, 0.577], ["C", 0.0013, 0.3328, 0.578], ["Si", 0.1668, 0.6665, 0.5373], ["Si", 0.3335, 0.9999, 0.5366], ["Si", 0.1663, 0.1664, 0.5375], ["Si", 0.3336, 0.5003, 0.5374], ["Si", 0.4997, 0.8328, 0.537], ["Si", 0.5011, 0.334, 0.5369], ["Si", 0.6672, 0.6667, 0.5377], ["Si", 0.8329, 0.9997, 0.537], ["Si", 0.6665, 0.1667, 0.5373], ["Si", 0.834, 0.4997, 0.5371], ["Si", 0.9997, 0.8328, 0.5367], ["Si", 0.0002, 0.3332, 0.5372], ["C", 0.1667, 0.5, 0.5235], ["C", 0.3333, 0.8333, 0.5235], ["C", 0.1667, 1.0, 0.5235], ["C", 0.3333, 0.3333, 0.5235], ["C", 0.5, 0.6667, 0.5235], ["C", 0.5, 0.1667, 0.5235], ["C", 0.6667, 0.5, 0.5235], ["C", 0.8333, 0.8333, 0.5235], ["C", 0.6667, 1.0, 0.5235], ["C", 0.8333, 0.3333, 0.5235], ["C", 0.0, 0.6667, 0.5235], ["C", 0.0, 0.1667, 0.5235], ["Si", 0.1667, 0.5, 0.4827], ["Si", 0.3333, 0.8333, 0.4827], ["Si", 0.1667, 1.0, 0.4827], ["Si", 0.3333, 0.3333, 0.4827], ["Si", 0.5, 0.6667, 0.4827], ["Si", 0.5, 0.1667, 0.4827], ["Si", 0.6667, 0.5, 0.4827], ["Si", 0.8333, 0.8333, 0.4827], ["Si", 0.6667, 1.0, 0.4827], ["Si", 0.8333, 0.3333, 0.4827], ["Si", 0.0, 0.6667, 0.4827], ["Si", 0.0, 0.1667, 0.4827], ["C", 0.1667, 0.6667, 0.469], ["C", 0.3333, 0.0, 0.469], ["C", 0.1667, 0.1667, 0.469], ["C", 0.3333, 0.5, 0.469], ["C", 0.5, 0.8333, 0.469], ["C", 0.5, 0.3333, 0.469], ["C", 0.6667, 0.6667, 0.469], ["C", 0.8333, 0.0, 0.469], ["C", 0.6667, 0.1667, 0.469], ["C", 0.8333, 0.5, 0.469], ["C", 0.0, 0.8333, 0.469], ["C", 0.0, 0.3333, 0.469], ["Si", 0.1667, 0.6667, 0.4283], ["Si", 0.3333, 0.0, 0.4283], ["Si", 0.1667, 0.1667, 0.4283], ["Si", 0.3333, 0.5, 0.4283], ["Si", 0.5, 0.8333, 0.4283], ["Si", 0.5, 0.3333, 0.4283], ["Si", 0.6667, 0.6667, 0.4283], ["Si", 0.8333, 0.0, 0.4283], ["Si", 0.6667, 0.1667, 0.4283], ["Si", 0.8333, 0.5, 0.4283], ["Si", 0.0, 0.8333, 0.4283], ["Si", 0.0, 0.3333, 0.4283], ["C", 1.0, 0.5, 0.4149], ["C", 0.1667, 0.8333, 0.4149], ["C", 0.0, 0.0, 0.4149], ["C", 0.1667, 0.3333, 0.4149], ["C", 0.3333, 0.6667, 0.4149], ["C", 0.3333, 0.1667, 0.4149], ["C", 0.5, 0.5, 0.4149], ["C", 0.6667, 0.8333, 0.4149], ["C", 0.5, 1.0, 0.4149], ["C", 0.6667, 0.3333, 0.4149], ["C", 0.8333, 0.6667, 0.4149], ["C", 0.8333, 0.1667, 0.4149], ["Si", 1.0, 0.5, 0.374], ["Si", 0.1667, 0.8333, 0.374], ["Si", 0.0, 0.0, 0.374], ["Si", 0.1667, 0.3333, 0.374], ["Si", 0.3333, 0.6667, 0.374], ["Si", 0.3333, 0.1667, 0.374], ["Si", 0.5, 0.5, 0.374], ["Si", 0.6667, 0.8333, 0.374], ["Si", 0.5, 1.0, 0.374], ["Si", 0.6667, 0.3333, 0.374], ["Si", 0.8333, 0.6667, 0.374], ["Si", 0.8333, 0.1667, 0.374], ["C", 0.1667, 0.6667, 0.3604], ["C", 0.3333, 0.0, 0.3604], ["C", 0.1667, 0.1667, 0.3604], ["C", 0.3333, 0.5, 0.3604], ["C", 0.5, 0.8333, 0.3604], ["C", 0.5, 0.3333, 0.3604], ["C", 0.6667, 0.6667, 0.3604], ["C", 0.8333, 0.0, 0.3604], ["C", 0.6667, 0.1667, 0.3604], ["C", 0.8333, 0.5, 0.3604], ["C", 0.0, 0.8333, 0.3604], ["C", 0.0, 0.3333, 0.3604], ["H", 0.1667, 0.6667, 0.3373], ["H", 0.3333, 0.0, 0.3373], ["H", 0.1667, 0.1667, 0.3373], ["H", 0.3333, 0.5, 0.3373], ["H", 0.5, 0.8333, 0.3373], ["H", 0.5, 0.3333, 0.3373], ["H", 0.6667, 0.6667, 0.3373], ["H", 0.8333, 0.0, 0.3373], ["H", 0.6667, 0.1667, 0.3373], ["H", 0.8333, 0.5, 0.3373], ["H", 0.0, 0.8333, 0.3373], ["H", 0.0, 0.3333, 0.3373], ["Si", 0.0001, 0.4973, 0.0007], ["Si", 0.1661, 0.833, 0.0012], ["Si", 0.9932, 0.9965, 0.9977], ["Si", 0.1633, 0.3333, 0.9983], ["Si", 0.3337, 0.6666, 0.0006], ["Si", 0.3275, 0.1656, 0.0002], ["Si", 0.4983, 0.4989, 0.0003], ["Si", 0.6683, 0.8352, 0.0008], ["Si", 0.4976, 0.0001, 0.0009], ["Si", 0.6624, 0.3328, 0.9996], ["Si", 0.8349, 0.6675, 0.0008], ["Si", 0.8328, 0.1689, 0.9986], ["C", 0.1664, 0.6654, 0.0139], ["C", 0.3315, 0.0002, 0.0141], ["C", 0.1608, 0.165, 0.0121], ["C", 0.3319, 0.4989, 0.0129], ["C", 0.5, 0.834, 0.0136], ["C", 0.4973, 0.3327, 0.0136], ["C", 0.6668, 0.6663, 0.0136], ["C", 0.832, 0.002, 0.0132], ["C", 0.6652, 0.1676, 0.0127], ["C", 0.8317, 0.4984, 0.0129], ["C", 0.9994, 0.8341, 0.0135], ["C", 0.9988, 0.3324, 0.0137], ["Si", 0.1668, 0.6661, 0.0545], ["Si", 0.3328, 0.0, 0.0545], ["Si", 0.1648, 0.166, 0.0535], ["Si", 0.3327, 0.4993, 0.054], ["Si", 0.5001, 0.8337, 0.0544], ["Si", 0.4995, 0.3332, 0.0543], ["Si", 0.6669, 0.6665, 0.0544], ["Si", 0.8335, 0.0009, 0.0539], ["Si", 0.6666, 0.167, 0.0539], ["Si", 0.8327, 0.4993, 0.0542], ["Si", 0.9999, 0.834, 0.0542], ["Si", 0.9999, 0.3328, 0.0541], ["C", 0.1667, 0.5, 0.0678], ["C", 0.3333, 0.8333, 0.0678], ["C", 0.1667, 1.0, 0.0678], ["C", 0.3333, 0.3333, 0.0678], ["C", 0.5, 0.6667, 0.0678], ["C", 0.5, 0.1667, 0.0678], ["C", 0.6667, 0.5, 0.0678], ["C", 0.8333, 0.8333, 0.0678], ["C", 0.6667, 1.0, 0.0678], ["C", 0.8333, 0.3333, 0.0678], ["C", 0.0, 0.6667, 0.0678], ["C", 0.0, 0.1667, 0.0678], ["Si", 0.1667, 0.5, 0.1087], ["Si", 0.3333, 0.8333, 0.1087], ["Si", 0.1667, 1.0, 0.1087], ["Si", 0.3333, 0.3333, 0.1087], ["Si", 0.5, 0.6667, 0.1087], ["Si", 0.5, 0.1667, 0.1087], ["Si", 0.6667, 0.5, 0.1087], ["Si", 0.8333, 0.8333, 0.1087], ["Si", 0.6667, 1.0, 0.1087], ["Si", 0.8333, 0.3333, 0.1087], ["Si", 0.0, 0.6667, 0.1087], ["Si", 0.0, 0.1667, 0.1087], ["C", 0.1667, 0.6667, 0.1223], ["C", 0.3333, 0.0, 0.1223], ["C", 0.1667, 0.1667, 0.1223], ["C", 0.3333, 0.5, 0.1223], ["C", 0.5, 0.8333, 0.1223], ["C", 0.5, 0.3333, 0.1223], ["C", 0.6667, 0.6667, 0.1223], ["C", 0.8333, 0.0, 0.1223], ["C", 0.6667, 0.1667, 0.1223], ["C", 0.8333, 0.5, 0.1223], ["C", 0.0, 0.8333, 0.1223], ["C", 0.0, 0.3333, 0.1223], ["Si", 0.1667, 0.6667, 0.163], ["Si", 0.3333, 0.0, 0.163], ["Si", 0.1667, 0.1667, 0.163], ["Si", 0.3333, 0.5, 0.163], ["Si", 0.5, 0.8333, 0.163], ["Si", 0.5, 0.3333, 0.163], ["Si", 0.6667, 0.6667, 0.163], ["Si", 0.8333, 0.0, 0.163], ["Si", 0.6667, 0.1667, 0.163], ["Si", 0.8333, 0.5, 0.163], ["Si", 0.0, 0.8333, 0.163], ["Si", 0.0, 0.3333, 0.163], ["C", 1.0, 0.5, 0.1765], ["C", 0.1667, 0.8333, 0.1765], ["C", 0.0, 0.0, 0.1765], ["C", 0.1667, 0.3333, 0.1765], ["C", 0.3333, 0.6667, 0.1765], ["C", 0.3333, 0.1667, 0.1765], ["C", 0.5, 0.5, 0.1765], ["C", 0.6667, 0.8333, 0.1765], ["C", 0.5, 1.0, 0.1765], ["C", 0.6667, 0.3333, 0.1765], ["C", 0.8333, 0.6667, 0.1765], ["C", 0.8333, 0.1667, 0.1765], ["Si", 1.0, 0.5, 0.2173], ["Si", 0.1667, 0.8333, 0.2173], ["Si", 0.0, 0.0, 0.2173], ["Si", 0.1667, 0.3333, 0.2173], ["Si", 0.3333, 0.6667, 0.2173], ["Si", 0.3333, 0.1667, 0.2173], ["Si", 0.5, 0.5, 0.2173], ["Si", 0.6667, 0.8333, 0.2173], ["Si", 0.5, 1.0, 0.2173], ["Si", 0.6667, 0.3333, 0.2173], ["Si", 0.8333, 0.6667, 0.2173], ["Si", 0.8333, 0.1667, 0.2173], ["C", 0.1667, 0.6667, 0.2309], ["C", 0.3333, 0.0, 0.2309], ["C", 0.1667, 0.1667, 0.2309], ["C", 0.3333, 0.5, 0.2309], ["C", 0.5, 0.8333, 0.2309], ["C", 0.5, 0.3333, 0.2309], ["C", 0.6667, 0.6667, 0.2309], ["C", 0.8333, 0.0, 0.2309], ["C", 0.6667, 0.1667, 0.2309], ["C", 0.8333, 0.5, 0.2309], ["C", 0.0, 0.8333, 0.2309], ["C", 0.0, 0.3333, 0.2309], ["H", 0.1667, 0.6667, 0.254], ["H", 0.3333, 0.0, 0.254], ["H", 0.1667, 0.1667, 0.254], ["H", 0.3333, 0.5, 0.254], ["H", 0.5, 0.8333, 0.254], ["H", 0.5, 0.3333, 0.254], ["H", 0.6667, 0.6667, 0.254], ["H", 0.8333, 0.0, 0.254], ["H", 0.6667, 0.1667, 0.254], ["H", 0.8333, 0.5, 0.254], ["H", 0.0, 0.8333, 0.254], ["H", 0.0, 0.3333, 0.254], ["O", 0.7307, 0.6132, 0.7204], ["Ga", 0.0152, 0.0514, 0.9009], ["Ga", 0.5225, 0.354, 0.6464], ["O", 0.9748, 0.0398, 0.7794], ["O", 0.0078, 0.2125, 0.9079], ["O", 0.499, 0.7574, 0.6869], ["O", 0.3496, 0.1178, 0.7199], ["Ga", 0.8947, 0.3526, 0.7218], ["O", 0.123, 0.3434, 0.7991], ["O", 0.5229, 0.316, 0.9144], ["O", 0.4995, 0.8015, 0.8604], ["O", 0.4635, 0.2294, 0.8608], ["O", 0.3792, 0.0117, 0.9179], ["O", 0.9978, 0.665, 0.6729], ["O", 0.3349, 0.5117, 0.7471], ["O", 0.8613, 0.3669, 0.6804], ["Ga", 0.1191, 0.6402, 0.6967], ["Ga", 0.884, 0.2383, 0.8817], ["O", 0.4356, 0.5827, 0.81], ["B", 0.3943, 0.2468, 0.7009], ["O", 0.8382, 0.1834, 0.9636], ["Ga", 0.3851, 0.3164, 0.8861], ["Ga", 0.3464, 0.8311, 0.849], ["O", 0.8343, 0.1551, 0.6264], ["O", 0.5161, 0.3784, 0.717], ["O", 0.9148, 0.2137, 0.8446], ["O", 0.4797, 0.984, 0.6262], ["B", 0.6474, 0.4987, 0.7034], ["O", 0.2034, 0.1389, 0.8815], ["Ga", 0.8307, 0.1999, 0.6647], ["O", 0.207, 0.9227, 0.769], ["O", 0.0271, 0.9861, 0.7215], ["O", 0.6825, 0.0112, 0.671], ["O", 0.229, 0.6302, 0.8428], ["Ga", 0.6315, 0.6387, 0.8003], ["Ga", 0.274, 0.5252, 0.7825], ["O", 0.7595, 0.9072, 0.7297], ["O", 0.366, 0.1754, 0.6247], ["Ga", 0.8369, 0.8068, 0.7121], ["O", 0.8594, 0.6598, 0.627], ["O", 0.9598, 0.1323, 0.6726], ["O", 0.44, 0.2176, 0.675], ["Ga", 0.6236, 0.9066, 0.8931], ["O", 0.0148, 0.7181, 0.8335], ["O", 0.1701, 0.7225, 0.9185], ["O", 0.4875, 0.002, 0.9651], ["Ga", 0.8207, 0.9591, 0.6499], ["O", 0.1698, 0.8549, 0.6256], ["O", 0.5063, 0.179, 0.773], ["Ga", 0.6188, 0.9179, 0.7082], ["O", 0.4965, 0.4864, 0.6272], ["O", 0.6622, 0.6587, 0.9233], ["O", 0.1567, 0.3418, 0.9632], ["O", 0.2738, 0.2259, 0.7626], ["Ga", 0.3511, 0.0402, 0.7937], ["O", 0.6833, 0.3529, 0.6278], ["B", 0.9034, 0.7387, 0.8255], ["O", 0.9689, 0.9638, 0.6256], ["O", 0.8027, 0.9319, 0.9035], ["Ga", 0.2172, 0.4086, 0.7175], ["O", 0.1669, 0.8199, 0.9659], ["Ga", 0.3509, 0.8329, 0.9413], ["Ga", 0.0147, 0.6536, 0.9454], ["Ga", 0.3702, 0.9564, 0.7112], ["O", 0.615, 0.4808, 0.7789], ["O", 0.3871, 0.4775, 0.876], ["O", 0.5128, 0.9691, 0.7349], ["Ga", 0.6496, 0.1501, 0.7544], ["Ga", 0.181, 0.5008, 0.6447], ["O", 0.3503, 0.6778, 0.9647], ["Ga", 0.0042, 0.8232, 0.6502], ["O", 0.2384, 0.8987, 0.8678], ["O", 0.0074, 0.4949, 0.6281], ["O", 0.8475, 0.5446, 0.9197], ["O", 0.7415, 0.8248, 0.7865], ["Ga", 0.6633, 0.4986, 0.9401], ["O", 0.9445, 0.8829, 0.818], ["Ga", 0.8018, 0.4933, 0.7759], ["Ga", 0.4931, 0.8464, 0.6527], ["Ga", 0.9975, 0.314, 0.9431], ["O", 0.6702, 0.8276, 0.9652], ["O", 0.0382, 0.5375, 0.7304], ["O", 0.672, 0.4821, 0.6752], ["Ga", 0.9108, 0.2678, 0.8079], ["O", 0.6751, 0.1049, 0.8886], ["O", 0.4835, 0.7973, 0.9195], ["Ga", 0.826, 0.8352, 0.9389], ["O", 0.7668, 0.1501, 0.7225], ["B", 0.8576, 0.4474, 0.9024], ["O", 0.1862, 0.5127, 0.6846], ["O", 0.408, 0.9809, 0.8242], ["B", 0.8796, 0.9085, 0.795], ["O", 0.8555, 0.8342, 0.6733], ["O", 0.1929, 0.6453, 0.7855], ["O", 0.8435, 0.6656, 0.9644], ["Ga", 0.1113, 0.7099, 0.7566], ["O", 0.9024, 0.437, 0.8047], ["O", 0.969, 0.9769, 0.9629], ["Ga", 0.3239, 0.0157, 0.6482], ["O", 0.3345, 0.6714, 0.6282], ["O", 0.3672, 0.9088, 0.6739], ["O", 0.9389, 0.6782, 0.7706], ["Ga", 0.2829, 0.0717, 0.8516], ["Ga", 0.1536, 0.19, 0.7948], ["O", 0.1571, 0.9886, 0.6692], ["O", 0.7527, 0.3564, 0.7473], ["Ga", 0.4798, 0.3293, 0.7573], ["Ga", 0.1847, 0.0417, 0.7439], ["O", 0.5052, 0.5066, 0.9643], ["Ga", 0.515, 0.6751, 0.9447], ["O", 0.2547, 0.124, 0.8157], ["O", 0.2672, 0.2747, 0.6992], ["O", 0.0157, 0.8884, 0.9127], ["Ga", 0.5951, 0.2254, 0.8851], ["O", 0.7615, 0.6324, 0.8255], ["O", 0.1705, 0.3444, 0.6275], ["O", 0.0332, 0.2781, 0.7315], ["O", 0.199, 0.798, 0.7215], ["O", 0.6449, 0.3321, 0.9632], ["Ga", 0.8852, 0.0937, 0.7461], ["Ga", 0.0999, 0.1034, 0.6863], ["Ga", 0.1865, 0.8947, 0.9057], ["Ga", 0.0707, 0.6, 0.8185], ["O", 0.7749, 0.3832, 0.8785], ["O", 0.0029, 0.4952, 0.9649], ["O", 0.6536, 0.8415, 0.6272], ["O", 0.9499, 0.3968, 0.9091], ["Ga", 0.4677, 0.1592, 0.946], ["Ga", 0.8477, 0.5043, 0.6529], ["O", 0.3259, 0.1657, 0.9653], ["Ga", 0.3904, 0.5994, 0.8494], ["O", 0.795, 0.1457, 0.7785]]}, "definitions": "The barrier for holes is the channel's valence edge less the insulator's, and that for electrons is the insulator's conduction edge less the channel's. By our own rule, the glass's valence edge passes over one filled level for every 20 anions, which in oxides usually puts it 0.2 to 0.7 eV under the highest, and with nitrogen can put it further. Its conduction edge passes over up to as many empty levels that are spread over fewer than ten atoms.", "run_times": ["r²SCAN and HSE06 on the channel's crystal (8 atoms): 8 s on 16 vCPUs (Intel Xeon).", "melt, quench and vibrations of the glass with PET-MAD, 6 runs (125 atoms): 2,130 to 3,550 s each on 4 vCPUs (AMD EPYC).", "r²SCAN relaxation of the glass in the DFT code, 6 runs (125 atoms): 171 to 814 s each on 16 vCPUs (AMD EPYC, Intel Xeon).", "levels of the glass in the DFT code, once with HSE06 and twice with dielectric-dependent PBE0, 6 runs (125 atoms): 427 to 790 s each on 16 vCPUs (AMD EPYC, Intel Xeon).", "melt and quench of the insulator on the channel with PET-MAD, 10 runs (300 atoms): 989 to 1,889 s each on 16 vCPUs (AMD EPYC).", "r²SCAN relaxation of the stack in the DFT code, 10 runs (396 atoms): 195 to 596 s each on 16 vCPUs (AMD EPYC, Intel Xeon)."]}